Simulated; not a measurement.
{"series": "SnSe₂ on one layer, antiparallel, on a common lattice", "what_changes": "the lower layer", "about": "These values are gathered from the members' own records, and the series may have further members that aren't given here. A pair of members is compared in the methods that have both. The methods disagree on it if two put it in opposite orders, each by more than any stated margin, and it's otherwise too close to tell if one is within that margin. Signs are counted likewise. A percentage is null where the mean size is within the margin. Agreement between methods doesn't show that they're right.", "quantities": [{"quantity": "the size of the change in the potential's step between the two hollow stackings, in mV", "methods_and_checks": ["Plane-wave PAW DFT in VASP, for free-standing layers with static nuclei, each in its method's own structure. Any values in HSE06 or the RPA are instead single points on the r²SCAN+rVV10 structures. Each layer's type of structure is assumed, and it may never have been made in that form. r²SCAN+rVV10's steps are 10% off measured ones in bilayers and 20% in thicker stacks, for BN and dichalcogenides. It puts MoS₂'s above those of WS₂, MoSe₂ and WSe₂, where the one study of all four puts it lowest. Barriers, binding energies and gaps weren't checked against measurements, and the one wall's width that was is 51% too large. "], "members": [{"member": "GaSe", "r²SCAN+rVV10": 13.6, "LDA": 16.6, "HSE06-D3(BJ)": 11.9}, {"member": "HfSe₂", "r²SCAN+rVV10": 85.2, "LDA": 143.0, "HSE06-D3(BJ)": 70.8}, {"member": "SnSe₂", "r²SCAN+rVV10": 33.5, "LDA": 77.8, "HSE06-D3(BJ)": 28.9}, {"member": "ZrSe₂", "r²SCAN+rVV10": 103.6, "LDA": 172.6, "HSE06-D3(BJ)": 87.6}], "agreement": {"margin": 1.0, "all methods": {"on_each_member's_sign": {"agree": 4, "disagree": 0}, "on_each_pair's_order": {"agree": 6, "disagree": 0}}, "LDA against r²SCAN+rVV10": {"on_each_member's_sign": {"agree": 4, "disagree": 0}, "on_each_pair's_order": {"agree": 6, "disagree": 0}, "mean_difference": 43.5, "mean_absolute_difference_as_percent_of_the_mean_size": 73.8, "mean_absolute_difference_in_changes_between_members_as_percent_of_their_mean_size": 65.7}, "HSE06-D3(BJ) against r²SCAN+rVV10": {"on_each_member's_sign": {"agree": 4, "disagree": 0}, "on_each_pair's_order": {"agree": 6, "disagree": 0}, "mean_difference": -9.18, "mean_absolute_difference_as_percent_of_the_mean_size": 15.6, "mean_absolute_difference_in_changes_between_members_as_percent_of_their_mean_size": 16.4}}}, {"quantity": "the barrier to sliding out of the lower hollow, in meV per cell"}, {"quantity": "the binding energy, in meV/Å²"}, {"quantity": "the spacing in the lower hollow, in Å", "methods_and_checks": ["Plane-wave PAW DFT in VASP, for free-standing layers with static nuclei, each in its method's own structure. Any values in HSE06 or the RPA are instead single points on the r²SCAN+rVV10 structures. Each layer's type of structure is assumed, and it may never have been made in that form. r²SCAN+rVV10's steps are 10% off measured ones in bilayers and 20% in thicker stacks, for BN and dichalcogenides. It puts MoS₂'s above those of WS₂, MoSe₂ and WSe₂, where the one study of all four puts it lowest. Barriers, binding energies and gaps weren't checked against measurements, and the one wall's width that was is 51% too large. "], "members": [{"member": "GaSe", "r²SCAN+rVV10": 3.205, "LDA": 2.922}, {"member": "HfSe₂", "r²SCAN+rVV10": 3.148, "LDA": 2.875}, {"member": "SnSe₂", "r²SCAN+rVV10": 3.107, "LDA": 2.707}, {"member": "ZrSe₂", "r²SCAN+rVV10": 3.11, "LDA": 2.821}], "agreement": {"margin": 0.005, "all methods": {"on_each_member's_sign": {"agree": 4, "disagree": 0}, "on_each_pair's_order": {"agree": 5, "disagree": 0, "too_close_to_tell": 1}}, "LDA against r²SCAN+rVV10": {"on_each_member's_sign": {"agree": 4, "disagree": 0}, "on_each_pair's_order": {"agree": 5, "disagree": 0, "too_close_to_tell": 1}, "mean_difference": -0.311, "mean_absolute_difference_as_percent_of_the_mean_size": 9.9, "mean_absolute_difference_in_changes_between_members_as_percent_of_their_mean_size": 116.6}}}, {"quantity": "the gap in the hollow that is lower in r²SCAN+rVV10, in eV", "methods_and_checks": ["Plane-wave PAW DFT in VASP, for free-standing layers with static nuclei, each in its method's own structure. Any values in HSE06 or the RPA are instead single points on the r²SCAN+rVV10 structures. Each layer's type of structure is assumed, and it may never have been made in that form. r²SCAN+rVV10's steps are 10% off measured ones in bilayers and 20% in thicker stacks, for BN and dichalcogenides. It puts MoS₂'s above those of WS₂, MoSe₂ and WSe₂, where the one study of all four puts it lowest. Barriers, binding energies and gaps weren't checked against measurements, and the one wall's width that was is 51% too large. "], "members": [{"member": "GaSe", "r²SCAN+rVV10": 0.759, "LDA": 0.451, "HSE06": 1.16}, {"member": "HfSe₂", "r²SCAN+rVV10": 0.772, "LDA": 0.297, "HSE06": 1.153}, {"member": "SnSe₂", "r²SCAN+rVV10": 0.957, "LDA": 0.495, "HSE06": 1.318}, {"member": "ZrSe₂", "r²SCAN+rVV10": 0.749, "LDA": 0.282, "HSE06": 1.134}]}]}